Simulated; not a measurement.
{"formula": "Sr2Pd4PtGe3", "space_group": "P-4m2", "property": "relaxed structure and formation energy", "method": {"name": "r²SCAN", "program": "dft", "known_error": "On alloys and other crystals with few anions or none in our tests, it missed measured formation enthalpies by 0.05 eV per atom and volumes by 1.5% on average. Its competing phases and elements may have used any of our builds. Put on one zero, their energies agreed within 0.13 meV per atom in nine of ten, but about one magnetic run in fifty ended in another state."}, "notes": ["A learned potential took the relaxation's first steps, and DFT finished it. No distortion of lower symmetry was looked for, except any that an order of spins or orbitals brings, so the crystal may be unstable against one.", "The values with spin–orbit coupling rest on a further run, with no atom moved. All the others leave it out.", "The hull is built from a list of measured and predicted phases of these elements, in the same method. Most of those were relaxed by a learned potential and then loosely by DFT, which in a few left the potential's cell as it was.", "In our tests the cohesive energies of 22 transition metals missed by 0.4 eV per atom on average, and a compound carries its elements' errors in proportion.", "The states at the Fermi level are averaged over about 0.1 eV.", "A label such as Pd1 counts that element's sites, in the structure's order.", "The formation energy is relative to fcc Sr (ferromagnetic in r²SCAN, unlike the real metal; the moments lower that metal by about 8 meV per Sr atom), fcc Pd (ferromagnetic in r²SCAN, unlike the real metal; the moments lower that metal by about 10 meV per Pd atom), fcc Pt and diamond Ge.", "Our list of phases has no other structure of this formula, so none was compared."], "structure": {"cell": {"a": 4.365, "c": 10.381}, "sites": [["Sr", "2g", 0, 0.5, 0.258], ["Pd", "1a", 0, 0, 0], ["Pd", "1b", 0.5, 0.5, 0], ["Pd", "2g", 0, 0.5, 0.6448], ["Pt", "1c", 0.5, 0.5, 0.5], ["Ge", "1d", 0, 0, 0.5], ["Ge", "2g", 0, 0.5, 0.8801]], "relaxed_in": "r²SCAN", "before_relaxation": {"source": "a calculated one from the Alexandria database", "space_group": "P-4m2", "cell": {"a": 4.417, "c": 10.409}, "sites": [["Sr", "2g", 0, 0.5, 0.2574], ["Pd", "1a", 0, 0, 0], ["Pd", "1b", 0.5, 0.5, 0], ["Pd", "2g", 0, 0.5, 0.6452], ["Pt", "1c", 0.5, 0.5, 0.5], ["Ge", "1d", 0, 0, 0.5], ["Ge", "2g", 0, 0.5, 0.8815]]}}, "values": {"formation_energy_eV_per_atom": -0.655, "energy_above_hull_meV_per_atom": 112, "cohesive_energy_eV_per_atom": 4.39, "band_gap_eV": 0.0, "states_at_fermi_level_per_eV_per_atom": 0.57, "unenhanced_sommerfeld_coefficient_mJ_per_K2_per_mol_of_atoms": 1.34, "density_g_per_cm3": 8.51, "volume_Å3_per_atom": 19.78, "magnetic_order": "none", "formation_energy_with_spin_orbit_eV_per_atom": -0.646, "band_gap_with_spin_orbit_eV": 0.0, "states_at_fermi_level_with_spin_orbit_per_eV_per_atom": 0.58, "dimensions_of_bonding": 3, "is_polar": false, "nearest_neighbours_Å": {"Pd–Ge": 2.44, "Pd–Pt": 2.65, "Sr–Pd": 3.25}, "neighbours": {"Sr": "8 Pd (4 at 3.25 and 4 at 3.45 Å), 2 Pt at 3.33 Å and 6 Ge (2 at 3.33 and 4 at 3.40 Å) [1 more Ge at 3.92 Å]", "Pd1 and Pd2": "4 Ge at 2.51 Å, 4 Pd at 3.09 Å and 4 Sr at 3.45 Å", "Pd3": "3 Ge (1 at 2.44 and 2 at 2.65 Å), 2 Pt at 2.65 Å and 4 Sr at 3.25 Å", "Pt": "4 Pd at 2.65 Å, 4 Ge at 3.09 Å and 4 Sr at 3.33 Å [distorted cuboctahedron]", "Ge1": "4 Pd at 2.65 Å, 4 Pt at 3.09 Å and 4 Sr at 3.33 Å [distorted cuboctahedron]", "Ge2": "5 Pd (1 at 2.44 and 4 at 2.51 Å) and 4 Sr at 3.40 Å [1 more Sr at 3.92 Å]"}, "shortest_distances_of_other_pairs_Å": {"Ge–Ge": 3.97}, "lowest_mixture_of_other_formulas": [{"formula": "SrPd5Ge3", "space_group": "Pnma", "share_of_atoms": 0.45, "formation_energy_eV_per_atom": -0.655, "structure_is_by_analogy": true}, {"formula": "SrPtGe", "space_group": "P2_13", "share_of_atoms": 0.3, "formation_energy_eV_per_atom": -0.996, "structure_is_from": "the Materials Project"}, {"formula": "SrPd3Ge", "space_group": "I4_1md", "share_of_atoms": 0.25, "formation_energy_eV_per_atom": -0.696, "structure_is_by_analogy": true}], "energy_above_that_mixture_meV_per_atom": 112}, "notes_on_the_results": {"notes": ["No lower state came from starting with parallel spins."]}, "run_times": {"relaxation_and_ground_state": ["The learned potential PET-MAD, first guess at the structure, which DFT may not use (10 atoms): 10 s on 4 vCPUs (AMD EPYC).", "r²SCAN single point, 5 runs (10 atoms): from 11 s (192 k-points, light settings) to 67 s (192 k-points, spin-polarised, light settings) on 4 vCPUs, summing to 2.3 min.", "r²SCAN relaxation (10 atoms, 196 k-points, 5 steps): 10 s on 16 vCPUs (AMD EPYC).", "r²SCAN single point with band energies (10 atoms, 256 k-points, bands at 115 k-points): 17 s on 16 vCPUs (AMD EPYC).", "r²SCAN single point with density of states (10 atoms, 147 k-points, 1,176-point k-mesh for the density of states): 14 s on 16 vCPUs (AMD EPYC).", "r²SCAN+SOC single point with density of states (10 atoms, 147 k-points, 1,176-point k-mesh for the density of states): 42 s on 16 vCPUs (AMD EPYC).", "Together these used 32 vCPU-minutes."]}}